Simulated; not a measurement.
{"step": "CHNH* → CNH* + H*", "face": "Ir(111)", "about": "Part of a network of reactions for the thermal atomic layer deposition of Ir on itself. The slab was cut from the crystal at rev-vdW-DF2's lattice (a = 3.859 Å), and is 11.1 Å thick, with its lowest 67% of atoms held. In rev-vdW-DF2's tests of this slab with Cl, CO and an adatom, a finer k-mesh than the energies' moved an energy of adsorption by up to 0.02 eV (1.0%), a wider cell (where the site was the same) by 0.05 eV (2.3%), and more held layers by 0.06 eV (2.9%), where the percentages are of those energies' mean size.", "method": "Plane-wave PAW DFT in our DFT code. rev-vdW-DF2 made the structures and vibrations, from starts that learned potentials proposed, and r²SCAN+rVV10, optB88-vdW and RPBE are single points on those structures. optB88-vdW is close kin to rev-vdW-DF2, so their agreement shows little, and RPBE has no dispersion, so it binds large fragments too weakly. A star marks what is adsorbed. Each fragment is alone in its cell on a clean face, where a film that grows is crowded and rough. Energies are electronic, with no zero-point energy unless they say so. The slab is Ir96, with its lowest 64 atoms held, in a cell of 1.03 nm² by 27.5 Å, with a dipole correction. Its k-mesh is 2×2 shifted for structures and 3×3 shifted for energies, which are extrapolated from a Gaussian smearing of 0.2 eV. Each energy had a search for lower electronic states. rev-vdW-DF2's also tested for a magnet, and the other methods have spin only where it found one. Wavenumbers are with the slab held still, so by the reduced mass the stretch of a bond to one of its atoms is too low, by up to about half where that atom is much the lighter. Reactants and products are each at their lowest found, and apart, from runs that aren't among those timed here. Atoms count as bonded within 1.22 times the sum of their covalent radii plus 0.1 Å, and hollows of different stacking aren't told apart.", "search": "The learned potential PET-MAD began 18 scans and 40 guesses with the bonds half made, and refined the lowest, which it also tried at 24 other places. Another learned potential climbed from 32 copies of the lowest tops. DFT tried 3 of the lowest paths, and a lower one may exist. Moves between sites and conformers are taken to be faster than the step. One calculator jumped between all these structures, which is the likely cause of any warning on its trajectory's energy.", "known_errors": ["Against 15 barriers of small molecules on Ru, Rh, Ir and NiAl, derived from measurements (three are those of functionals that match molecular beams, one of them RPBE), the mean absolute error was 0.41 eV (46% of the mean size) in rev-vdW-DF2, 0.50 (55%) in r²SCAN+rVV10, 0.35 (39%) in optB88-vdW and 0.16 (18%) in RPBE. On average rev-vdW-DF2 put the 7 from the gas 0.56 eV (77%) too low, the 5 splittings on the surface 0.29 eV (31%) too low and the 3 recombinations 0.28 eV (22%) too high. In rev-vdW-DF2, 29 differences between them of over 0.2 eV (0.87 on average) were 58% off, and 86% had the right sign. So rev-vdW-DF2 missed our pass mark (0.2 eV and 25%, with differences under 50% off and 85% right in sign). RPBE met it. Trends between faces are barely tested. No measured case had a halogen, a precursor or a large ligand, or was on Mo or a silicide.", "A random 162 steps were searched again on PET-MAD alone, about three times as hard and from another seed. In rev-vdW-DF2 its top was over 0.1 eV lower (about 14% of a typical barrier) in 24, and that much higher in 11. Only 10 of the lower ones were converged saddles that lead to the products, and those were at most 0.5 eV lower.", "As a test of the program alone, VASP made r²SCAN+rVV10 single points on the same structures for 1099 steps of smaller fragments without spin. Its barriers differed from our DFT code's by a mean 0.004 eV (0.6% of their mean size), and by at most 0.03."], "outcome": "The top is a saddle that was converged on DFT's forces, with a negative curvature along its mode. DFT relaxations from its two sides gave the structures before and after it. Those could stop at 0.05 eV/Å, so either may be a shelf and no true minimum.", "top_above_the_reactants_eV": {"rev-vdW-DF2": 0.95, "r²SCAN+rVV10": 0.87, "optB88-vdW": 1.06, "RPBE": 0.99, "range": "0.19 eV, 20% of their mean size (0.19 eV without RPBE)"}, "reaction_energy_eV": {"rev-vdW-DF2": 0.14, "r²SCAN+rVV10": 0.09, "optB88-vdW": 0.12, "RPBE": -0.06, "range": "0.20 eV, 195% of their mean size (0.05 eV without RPBE)", "signs": "differ, but only by RPBE's"}, "rates": {"about": "By transition-state theory, at kT/h over the highest in free energy of the top and the two sides, with no tunnelling, diffusion or count of equivalent paths. Where two fragments meet, a constant is per site, and is to be multiplied by both coverages. The adsorbate's atoms vibrate harmonically on a rigid slab, with imaginary modes and those under 50 cm⁻¹ raised to that, which understates the entropy of what is loosely bound.", "°C": [200, 300, 400], "forward": {"rev-vdW-DF2_zero_point_change_to_the_top_eV": -0.16, "rev-vdW-DF2_prefactor_over_the_top_at_300_°C_per_s": "6.2e+12", "log10_rate_constant_per_s": {"rev-vdW-DF2": [4.2, 5.8, 6.9], "r²SCAN+rVV10": [5.2, 6.6, 7.5], "optB88-vdW": [3.1, 4.8, 6.1], "RPBE": [3.9, 5.5, 6.6], "range": [2.1, 1.8, 1.4], "range_without_RPBE": [2.1, 1.8, 1.4]}}, "backward": {"rev-vdW-DF2_zero_point_change_to_the_top_eV": 0.02, "rev-vdW-DF2_prefactor_over_the_top_at_300_°C_per_s": "1.1e+11", "log10_rate_constant_per_s": {"rev-vdW-DF2": [2.3, 3.7, 4.8], "r²SCAN+rVV10": [2.7, 4.1, 5.0], "optB88-vdW": [0.9, 2.6, 3.8], "RPBE": [-0.2, 1.7, 3.0], "range": [2.9, 2.4, 2.0], "range_without_RPBE": [1.8, 1.5, 1.2]}}}, "in_rev-vdW-DF2": {"apart": {"CHNH*": "C to 1 Ir; N to 1 Ir", "CNH*": "C to 1 Ir", "H*": "H to 1 Ir"}, "along_the_path": {"before": {"eV_against_the_top_on_the_structures_mesh": -0.91, "parting_C1–H2_Å": 1.1, "bonded": "C to 1 Ir; N to 1 Ir"}, "top": {"eV_against_the_top_on_the_structures_mesh": 0.0, "parting_C1–H2_Å": 1.38, "bonded": "C to 3 Ir; H to 1 Ir; N to 1 Ir"}, "after": {"eV_against_the_top_on_the_structures_mesh": -0.54, "parting_C1–H2_Å": 2.39, "bonded": "C to 3 Ir; H to 1 Ir; N to 1 Ir"}}, "at_the_top": {"bonds_to_the_slab_Å": {"C1–Ir(s)": [2.0, 2.17, 2.19], "H2–Ir(s)": [1.72], "N3–Ir(s)": [2.18]}, "own_bonds_Å": {"C1–H2": 1.38, "C1–N3": 1.33, "N3–H4": 1.03}, "bader_charge_e": -0.36, "bader_charges_e": {"C1": 0.21, "H2": 0.02, "N3": -0.98, "H4": 0.39}, "work_function_eV": {"clean": 5.75, "with_it": 5.37}, "d_band_centre_of_the_bonded_atoms_when_clean_eV": -2.13, "largest_move_of_a_slab_atom_Å": 0.14, "wavenumbers_cm-1": "514i 216 268 359 418 555 727 774 1060 1315 1761 3328", "structure_Å": "C1 0.00 0.00 1.43; H2 0.12 -1.33 1.77; N3 -0.92 0.61 2.17; H4 -1.53 -0.01 2.72; Ir(s) 1.31 0.72 0.10; Ir(s) -0.07 -1.71 0.10; Ir(s) -1.55 0.77 0.09"}}, "run_times": ["a search for a fragment's poses with the learned potential PET-MAD (100 atoms): 229 s on 16 vCPUs (AMD EPYC).", "a search for a step's saddles with the learned potential PET-MAD (100 atoms): 1,761 s on 16 vCPUs (AMD EPYC).", "rev-vdW-DF2 search for a saddle and its ends in our DFT code, with the learned potential PET-MAD choosing the steps, 2 runs (100 atoms): 697 to 1,526 s each on 16 vCPUs (AMD EPYC).", "rev-vdW-DF2 relaxation of a slab in our DFT code (96 atoms): 58 s on 16 vCPUs (AMD EPYC).", "rev-vdW-DF2 single point on a slab in our DFT code, with a search for lower electronic states, 3 runs (96 to 100 atoms): 30 to 457 s each on 16 vCPUs (AMD EPYC).", "r²SCAN+rVV10 single point on a slab in our DFT code, with a search for lower electronic states, 2 runs (96 to 100 atoms): 206 to 415 s each on 16 vCPUs (AMD EPYC).", "optB88-vdW single point on a slab in our DFT code, with a search for lower electronic states, 2 runs (96 to 100 atoms): 52 to 119 s each on 16 vCPUs (AMD EPYC).", "RPBE single point on a slab in our DFT code, with a search for lower electronic states, 2 runs (96 to 100 atoms): 39 to 77 s each on 16 vCPUs (AMD EPYC).", "searches for saddles and their ends with a learned potential, and not DFT (100 atoms): 21 s on one shared H100.", "rev-vdW-DF2 force constants of an adsorbate by finite differences in our DFT code (100 atoms): 749 s on 16 vCPUs (AMD EPYC)."]}